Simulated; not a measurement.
{"formula": "GdDyCu2O2S2", "space_group": "P4mm", "property": "magnetic ground state among collinear orders", "method": {"name": "r²SCAN", "program": "our DFT code", "known_error": "On compounds whose moments are Gd's in our tests, it told rightly whether a magnet has a net moment or is an antiferromagnet in 74 of 88, and gave a net moment to 14 of the 68 antiferromagnets. Its competing phases and elements may have used any of our builds. Put on one zero, their energies agreed within 0.13 meV per atom in nine of ten, but about one magnetic run in fifty ended in another state."}, "notes": ["The moments are spins alone, and a site's is that within a sphere whose radius is about 0.4 of its atom's shortest bond.", "Dy is calculated as trivalent, with its 4f electrons held in the core, so their moment and levels are left out. Its PAW file is pslibrary's, regenerated with an added f projector that was set by agreement with VASP.", "The gap in r²SCAN is typically 20 to 30% too narrow, by our tests."], "caution": "Some of these results are doubtful; see the notes after them.", "values": {"magnetic_order_without_the_4f_moments_of_Dy": "antiferromagnetic", "kind_of_order_is_decided_in_this_method": true, "net_moment_without_the_4f_moments_of_Dy_μB_per_formula_unit": 0.0, "site_moments_without_the_4f_moments_of_Dy_μB": {"Gd": [6.84, -6.84]}, "list_of_orders": [{"order": "the ground state's order (spins opposed in all of the Gd–Gd pairs at 3.82 Å and none at 8.35 Å)", "energy_meV_per_magnetic_atom": -2.2}, {"order": "spins opposed in all of the Gd–Gd pairs at 3.82 Å and all at 8.35 Å", "energy_meV_per_magnetic_atom": -2.2}, {"order": "spins opposed in half of the Gd–Gd pairs at 3.82 Å and all at 8.35 Å", "energy_meV_per_magnetic_atom": -1.1}, {"order": "spins opposed in half of the Gd–Gd pairs at 3.82 Å and none at 8.35 Å", "energy_meV_per_magnetic_atom": -1.1}, {"order": "parallel spins", "energy_meV_per_magnetic_atom": 0}]}, "structure": {"cell": {"a": 3.821, "c": 8.355}, "sites": [["Gd", "1a", 0, 0, 0], ["Dy", "1b", 0.5, 0.5, 0.2782], ["Cu", "2c", 0.5, 0, 0.6386], ["O", "2c", 0.5, 0, 0.1433], ["S", "1a", 0, 0, 0.4673], ["S", "1b", 0.5, 0.5, 0.8124]], "relaxed_in": "r²SCAN", "starting_structure": "a calculated one from the Open Quantum Materials Database"}, "ground_state": {"method": "r²SCAN", "program": "our DFT code", "energy_above_hull_meV_per_atom": 25}, "notes_on_the_results": {"notes": ["By their coarse meshes of k-points, the list's energies can be several meV off.", "Spins are opposed in all of the Gd–Gd pairs at 3.82 Å and in none at 5.40 Å. The spins form alternating (110) layers, 2.7 Å apart.", "This is the lowest state found from six collinear starts. The list's distances and energies, per Gd, are from rougher runs with fewer k-points, on the structure relaxed from parallel spins. With the full k-points, and relaxed only where that promised a gain, this state lies 2.2 meV per Gd below parallel spins. Relaxing this order promised next to no gain, so its structure is the one to which the parallel start relaxed. The list leaves out further states, from 0.0 up."]}}